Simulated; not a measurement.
{"formula": "LaMgSb2", "space_group": "P4/nmm", "property": "a calculation that gave no result", "of": {"calculation": "magnetocrystalline anisotropy", "settings": {"functional": "r2SCAN", "self-consistent": false}}, "method": {"name": "magnetocrystalline anisotropy, for the crystal as relaxed in r²SCAN+rVV10", "program": "dft"}, "notes": ["The remaining notes are on the crystal's structure and ground state.", "r²SCAN+rVV10 can give a metal moments that are too large, or that the real one lacks, and can choose the wrong order."], "structure": {"origin_choice": 2, "cell": {"a": 4.457, "c": 11.234}, "sites": [["La", "2c", 0.25, 0.25, 0.2827], ["Mg", "2a", 0.75, 0.25, 0], ["Sb", "2b", 0.75, 0.25, 0.5], ["Sb", "2c", 0.25, 0.25, 0.8323]], "relaxed_in": "r²SCAN+rVV10", "starting_structure": "a calculated one from the Alexandria database"}, "ground_state": {"method": "r²SCAN+rVV10", "program": "dft", "energy_above_hull_meV_per_atom": 62, "magnetic_order": "ferromagnetic", "kind_of_order_is_decided_in_this_method": false}, "notes_on_the_results": {"notes": ["The anisotropy is not settled, since the spins' response to spin–orbit coupling could not be solved."]}, "run_times": {"this_calculation": ["r²SCAN single point with force-theorem magnetic anisotropy, stopped by an error (8 atoms, 216 k-points, spin-polarised): 19 s on 16 vCPUs (AMD EPYC)."]}}